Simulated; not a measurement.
{"material": "amorphous Nb₂Sr₂O₇ on Si", "family": "amorphous insulators on silicon, germanium and other cubic channels", "design": {"channel": "Si", "host": "Sr", "guest": "Nb", "share": 0.5, "nitrogen": 0}, "what": "one periodic stack of amorphous Nb₂Sr₂O₇ and Si(001), with two interfaces", "formula": "Nb20Sr20O86Si88", "method": "A stack is periodic, with two abrupt interfaces on Si(001), and has no native oxide, interlayer, hydrogen or fixed charge. The insulator has just enough extra anions to take the electrons of the faces' cut bonds. The insulator was melted and quenched between the faces by the learned potential PET-MAD, with every mass set to 25 u, under restraints that keep the channel whole, its back bonds free of anions, the anions apart and the film unpolarised. Then r²SCAN relaxed it for up to about eight steps at one k-point, with the channel's inner planes held, and lined up the two sides by the potentials at their atoms. The insulator's edges are medians over 6 cells of the glass alone, which PET-MAD quenched and r²SCAN relaxed. They are from PBE0 with 1/ε∞ of exact exchange, in one snapshot of PET-MAD's zero-point and 300 K vibrations. The channel's edges are HSE06's at r²SCAN's lattice, with the valence edge raised as spin–orbit coupling raises r²SCAN's. The code is our DFT code, but for the channel's lattice and spin–orbit shift and the glass's ε∞, which are VASP's.", "check_against_measurements": {"summary": "This method failed its check, against internal photoemission from one group on 12 channels and photoemission from seven groups on silicon. Between channels, a change in the insulator's conduction edge over the channel's valence edge was 0.68 eV off (root mean square), where 0.5 was allowed and predicting no change gives 0.70. A change of insulator was 0.69 eV off for electrons, against 0.64, and 0.87 for holes, against 0.92. Without silica, both were about twice as far off as predicting no change. Against internal photoemission, the conduction edges of insulators other than silica lay 0.5 eV too low on silicon, on average, and 0.5 eV too high on germanium. Barriers for holes were 0.7 eV too high on average, and Al₂O₃'s and HfO₂'s on silicon 0.9 to 2.3 eV too high. Nine of the alloy channels weren't compared, SiGe among them. The channel's gap, which the barrier for electrons subtracts, is unchecked, as are the density, the permittivity and the bonds.", "properties": {}}, "caveats": ["The potential feels no long-range field, and it sets where the ions near the interface end up, and so the interface's dipole. Melting eight pairs again in r²SCAN moved their mean barriers by up to 0.7 eV, and the standard errors leave that out.", "A stack has a gap if r²SCAN gives it over 0.3 eV at its one k-point. The others are averaged in, and the mean is unsound if they are the majority.", "By our own rule, a cell is partly crystallised if its cations' strongest Bragg peak is over half a perfect crystal's. Glassy ones have 0.15 to 0.4 of it, and some lie between.", "The hybrid's gaps of these glasses can miss those of real films by about 2 eV either way. Silica's is 9.9 eV against a measured 8.9 (Afanas'ev and Stesmans, 2000)."], "this_stack": {"electron_barrier_ev": 1.15, "hole_barrier_ev": 3.642, "r2scan_gap_at_one_k_point_ev": 1.305}, "mean_of_all_stacks": {"electron_barrier_ev": 0.936, "hole_barrier_ev": 3.854, "percent_with_a_gap": 90.0}, "partly_crystallised": false, "strongest_bragg_peak_of_the_cations": 0.238, "mean_atom_of_the_channel_faces": {"bonds_to_insulator_anions": 2.0, "bonds_to_insulator_cations": 0.0, "bonds_along_the_face": 0.0, "share_with_under_four_bonds": 0.0}, "largest_force_left_ev_angstrom": 0.097, "quench_ps": 13.8, "structure_from_learned_potential": {"lattice_angstrom": [[10.88, 0.0, 0.0], [0.0, 10.88, 0.0], [0.0, 0.0, 33.98]], "sites_fractional": [["Si", 0.0312, 0.0183, 0.4017], ["Si", 0.239, 0.2275, 0.3974], ["Si", 0.0311, 0.5255, 0.4045], ["Si", 0.238, 0.7327, 0.3977], ["Si", 0.5267, 0.0139, 0.4017], ["Si", 0.7283, 0.2365, 0.4014], ["Si", 0.5329, 0.5224, 0.4002], ["Si", 0.7407, 0.7307, 0.4013], ["Si", 0.1281, 0.3777, 0.3622], ["Si", 0.3818, 0.1179, 0.3601], ["Si", 0.1273, 0.8746, 0.3595], ["Si", 0.3843, 0.6251, 0.3606], ["Si", 0.6292, 0.3761, 0.3593], ["Si", 0.8788, 0.1264, 0.3641], ["Si", 0.6303, 0.8711, 0.3615], ["Si", 0.884, 0.6235, 0.3621], ["Si", 0.9999, 0.2528, 0.3219], ["Si", 0.253, 0.9987, 0.3199], ["Si", 0.9992, 0.7517, 0.3203], ["Si", 0.2542, 0.4999, 0.3211], ["Si", 0.5001, 0.2514, 0.3203], ["Si", 0.7549, 0.0008, 0.3219], ["Si", 0.5019, 0.7535, 0.3203], ["Si", 0.7563, 0.5016, 0.3206], ["Si", 0.125, 0.125, 0.2801], ["Si", 0.375, 0.375, 0.2801], ["Si", 0.125, 0.625, 0.2801], ["Si", 0.375, 0.875, 0.2801], ["Si", 0.625, 0.125, 0.2801], ["Si", 0.875, 0.375, 0.2801], ["Si", 0.625, 0.625, 0.2801], ["Si", 0.875, 0.875, 0.2801], ["Si", 0.0, 0.0, 0.2401], ["Si", 0.25, 0.25, 0.2401], ["Si", 0.0, 0.5, 0.2401], ["Si", 0.25, 0.75, 0.2401], ["Si", 0.5, 0.0, 0.2401], ["Si", 0.75, 0.25, 0.2401], ["Si", 0.5, 0.5, 0.2401], ["Si", 0.75, 0.75, 0.2401], ["Si", 0.125, 0.375, 0.2001], ["Si", 0.375, 0.125, 0.2001], ["Si", 0.125, 0.875, 0.2001], ["Si", 0.375, 0.625, 0.2001], ["Si", 0.625, 0.375, 0.2001], ["Si", 0.875, 0.125, 0.2001], ["Si", 0.625, 0.875, 0.2001], ["Si", 0.875, 0.625, 0.2001], ["Si", 0.0, 0.25, 0.1601], ["Si", 0.25, 0.0, 0.1601], ["Si", 0.0, 0.75, 0.1601], ["Si", 0.25, 0.5, 0.1601], ["Si", 0.5, 0.25, 0.1601], ["Si", 0.75, 0.0, 0.1601], ["Si", 0.5, 0.75, 0.1601], ["Si", 0.75, 0.5, 0.1601], ["Si", 0.125, 0.125, 0.1201], ["Si", 0.375, 0.375, 0.1201], ["Si", 0.125, 0.625, 0.1201], ["Si", 0.375, 0.875, 0.1201], ["Si", 0.625, 0.125, 0.1201], ["Si", 0.875, 0.375, 0.1201], ["Si", 0.625, 0.625, 0.1201], ["Si", 0.875, 0.875, 0.1201], ["Si", 0.9943, 0.0054, 0.0817], ["Si", 0.2513, 0.2466, 0.0803], ["Si", 0.9967, 0.5011, 0.0784], ["Si", 0.2496, 0.749, 0.0789], ["Si", 0.504, 0.9978, 0.0779], ["Si", 0.7469, 0.2505, 0.0772], ["Si", 0.4934, 0.503, 0.0803], ["Si", 0.754, 0.7465, 0.0785], ["Si", 0.1165, 0.3634, 0.0415], ["Si", 0.3782, 0.1264, 0.0383], ["Si", 0.1194, 0.8824, 0.0436], ["Si", 0.3637, 0.6146, 0.037], ["Si", 0.6128, 0.3801, 0.0391], ["Si", 0.872, 0.1167, 0.0373], ["Si", 0.6298, 0.8686, 0.0371], ["Si", 0.8752, 0.6226, 0.0346], ["Si", 0.0141, 0.2252, 0.9975], ["Si", 0.223, 0.0217, 0.0029], ["Si", 0.999, 0.7717, 0.9993], ["Si", 0.2489, 0.4609, 0.9981], ["Si", 0.475, 0.2752, 0.9961], ["Si", 0.7814, 0.9666, 0.9943], ["Si", 0.5074, 0.7274, 0.0002], ["Si", 0.7146, 0.5184, 0.9968], ["O", 0.0729, 0.4468, 0.631], ["O", 0.9796, 0.4861, 0.4465], ["O", 0.799, 0.7759, 0.8522], ["O", 0.4759, 0.6686, 0.7582], ["Sr", 0.2352, 0.8398, 0.5786], ["Nb", 0.3346, 0.5478, 0.7546], ["O", 0.4817, 0.9281, 0.7366], ["O", 0.3073, 0.6307, 0.9245], ["Sr", 0.2861, 0.9118, 0.6991], ["O", 0.0021, 0.7234, 0.7975], ["O", 0.1355, 0.1248, 0.4138], ["Sr", 0.1227, 0.5765, 0.501], ["O", 0.3287, 0.09, 0.8058], ["Sr", 0.9511, 0.4975, 0.8282], ["O", 0.8041, 0.7959, 0.4389], ["O", 0.7614, 0.1877, 0.7662], ["Sr", 0.7852, 0.4913, 0.4791], ["Nb", 0.9823, 0.0455, 0.5681], ["Nb", 0.3925, 0.364, 0.4818], ["Sr", 0.2994, 0.5904, 0.6441], ["O", 0.2402, 0.3784, 0.5038], ["O", 0.1391, 0.4613, 0.8778], ["O", 0.5435, 0.2211, 0.9587], ["O", 0.1349, 0.1352, 0.9868], ["O", 0.4101, 0.6637, 0.5831], ["O", 0.2636, 0.3837, 0.7469], ["O", 0.6557, 0.6102, 0.5572], ["O", 0.7499, 0.4574, 0.9557], ["Sr", 0.7182, 0.6365, 0.9118], ["Nb", 0.877, 0.2889, 0.7392], ["O", 0.1207, 0.0505, 0.5973], ["O", 0.6444, 0.6179, 0.4168], ["O", 0.9816, 0.452, 0.5447], ["O", 0.8896, 0.8637, 0.9809], ["O", 0.3122, 0.9613, 0.5105], ["O", 0.749, 0.3051, 0.5279], ["O", 0.123, 0.64, 0.5758], ["Nb", 0.1565, 0.7634, 0.7807], ["O", 0.2676, 0.8024, 0.6433], ["O", 0.7404, 0.0436, 0.8659], ["O", 0.7865, 0.9583, 0.5067], ["O", 0.6284, 0.1231, 0.4123], ["O", 0.1324, 0.7438, 0.8932], ["O", 0.1557, 0.4762, 0.9602], ["Nb", 0.8787, 0.3132, 0.5605], ["O", 0.3565, 0.3638, 0.9819], ["Sr", 0.7583, 0.2443, 0.9308], ["Nb", 0.7122, 0.609, 0.6101], ["Nb", 0.7969, 0.1521, 0.8247], ["O", 0.9872, 0.3533, 0.7746], ["O", 0.5211, 0.2654, 0.7039], ["O", 0.3017, 0.2722, 0.4376], ["O", 0.8175, 0.4376, 0.5981], ["O", 0.4734, 0.4589, 0.4384], ["Sr", 0.6826, 0.2825, 0.6488], ["O", 0.8923, 0.1911, 0.601], ["O", 0.5915, 0.5181, 0.8633], ["O", 0.93, 0.0581, 0.8075], ["Sr", 0.6583, 0.1332, 0.4886], ["Sr", 0.8781, 0.9113, 0.7499], ["O", 0.489, 0.9631, 0.4453], ["O", 0.6268, 0.5158, 0.6446], ["O", 0.8322, 0.9336, 0.6807], ["O", 0.3692, 0.121, 0.8895], ["Nb", 0.6064, 0.4177, 0.8195], ["O", 0.2347, 0.6768, 0.7317], ["O", 0.2991, 0.8049, 0.4346], ["Nb", 0.2646, 0.7921, 0.9335], ["Sr", 0.6378, 0.5389, 0.7217], ["Nb", 0.6697, 0.8803, 0.8513], ["Sr", 0.9991, 0.8864, 0.8573], ["O", 0.2563, 0.9554, 0.9612], ["O", 0.9317, 0.7104, 0.5031], ["O", 0.5351, 0.7959, 0.823], ["O", 0.2671, 0.1624, 0.7068], ["O", 0.7377, 0.468, 0.7896], ["O", 0.3028, 0.3426, 0.6502], ["O", 0.4769, 0.4846, 0.5163], ["Sr", 0.5019, 0.0054, 0.9389], ["O", 0.6646, 0.7708, 0.6264], ["O", 0.9995, 0.9612, 0.4447], ["O", 0.6183, 0.2448, 0.8259], ["O", 0.5994, 0.8402, 0.8981], ["O", 0.1161, 0.8972, 0.7479], ["O", 0.4575, 0.2223, 0.4986], ["Nb", 0.2893, 0.0221, 0.8544], ["O", 0.033, 0.943, 0.526], ["O", 0.2504, 0.6054, 0.8019], ["O", 0.4711, 0.4468, 0.7877], ["O", 0.1333, 0.0735, 0.8667], ["Nb", 0.4846, 0.6441, 0.5368], ["O", 0.6165, 0.6329, 0.9824], ["Sr", 0.5252, 0.1313, 0.7675], ["O", 0.657, 0.061, 0.6321], ["Nb", 0.3574, 0.3132, 0.6998], ["O", 0.1413, 0.6287, 0.4156], ["O", 0.1032, 0.7309, 0.9664], ["O", 0.9807, 0.1851, 0.7123], ["Nb", 0.9034, 0.8648, 0.4844], ["O", 0.7573, 0.295, 0.4434], ["O", 0.6712, 0.9579, 0.7936], ["Nb", 0.5702, 0.8169, 0.7658], ["Sr", 0.1773, 0.1429, 0.4912], ["O", 0.8694, 0.9374, 0.5933], ["O", 0.4095, 0.5032, 0.7034], ["O", 0.7967, 0.3833, 0.702], ["Nb", 0.101, 0.5771, 0.9149], ["O", 0.7267, 0.0294, 0.956], ["O", 0.8578, 0.2802, 0.8526], ["O", 0.7061, 0.7563, 0.7405], ["O", 0.3277, 0.6995, 0.5069], ["Nb", 0.3924, 0.8501, 0.4812], ["Sr", 0.1023, 0.223, 0.6506], ["Nb", 0.9992, 0.5451, 0.5959], ["O", 0.3404, 0.8712, 0.8905], ["Nb", 0.7517, 0.9264, 0.6351], ["O", 0.883, 0.6558, 0.6191], ["Sr", 0.1457, 0.1749, 0.7695], ["Sr", 0.1744, 0.2524, 0.9159], ["O", 0.5385, 0.7913, 0.5074], ["Sr", 0.3884, 0.6602, 0.8554], ["O", 0.9373, 0.5836, 0.903], ["O", 0.9914, 0.1921, 0.5331], ["O", 0.2201, 0.8571, 0.8222], ["O", 0.971, 0.2627, 0.9541], ["O", 0.4314, 0.7959, 0.9655]]}, "structure_after_r2scan": {"lattice_angstrom": [[10.88, 0.0, 0.0], [0.0, 10.88, 0.0], [0.0, 0.0, 33.98]], "sites_fractional": [["Si", 0.0266, 0.022, 0.4012], ["Si", 0.2355, 0.2312, 0.3977], ["Si", 0.0235, 0.5291, 0.4042], ["Si", 0.2316, 0.7352, 0.3983], ["Si", 0.5194, 0.0188, 0.401], ["Si", 0.7256, 0.2352, 0.4002], ["Si", 0.5279, 0.5224, 0.3994], ["Si", 0.7332, 0.7353, 0.4004], ["Si", 0.1236, 0.3803, 0.3628], ["Si", 0.3766, 0.1219, 0.36], ["Si", 0.1237, 0.8767, 0.3599], ["Si", 0.3785, 0.6271, 0.3614], ["Si", 0.6262, 0.3771, 0.359], ["Si", 0.8758, 0.1269, 0.3632], ["Si", 0.6231, 0.8745, 0.3613], ["Si", 0.8792, 0.6281, 0.3619], ["Si", 0.9996, 0.2527, 0.3216], ["Si", 0.2515, 0.9985, 0.3197], ["Si", 0.9987, 0.752, 0.32], ["Si", 0.252, 0.4995, 0.3212], ["Si", 0.499, 0.2511, 0.3199], ["Si", 0.7526, 0.0, 0.3215], ["Si", 0.4994, 0.7519, 0.3201], ["Si", 0.7549, 0.5018, 0.3204], ["Si", 0.125, 0.125, 0.2801], ["Si", 0.375, 0.375, 0.2801], ["Si", 0.125, 0.625, 0.2801], ["Si", 0.375, 0.875, 0.2801], ["Si", 0.625, 0.125, 0.2801], ["Si", 0.875, 0.375, 0.2801], ["Si", 0.625, 0.625, 0.2801], ["Si", 0.875, 0.875, 0.2801], ["Si", 0.0, 0.0, 0.2401], ["Si", 0.25, 0.25, 0.2401], ["Si", 0.0, 0.5, 0.2401], ["Si", 0.25, 0.75, 0.2401], ["Si", 0.5, 0.0, 0.2401], ["Si", 0.75, 0.25, 0.2401], ["Si", 0.5, 0.5, 0.2401], ["Si", 0.75, 0.75, 0.2401], ["Si", 0.125, 0.375, 0.2001], ["Si", 0.375, 0.125, 0.2001], ["Si", 0.125, 0.875, 0.2001], ["Si", 0.375, 0.625, 0.2001], ["Si", 0.625, 0.375, 0.2001], ["Si", 0.875, 0.125, 0.2001], ["Si", 0.625, 0.875, 0.2001], ["Si", 0.875, 0.625, 0.2001], ["Si", 0.0, 0.25, 0.1601], ["Si", 0.25, 0.0, 0.1601], ["Si", 0.0, 0.75, 0.1601], ["Si", 0.25, 0.5, 0.1601], ["Si", 0.5, 0.25, 0.1601], ["Si", 0.75, 0.0, 0.1601], ["Si", 0.5, 0.75, 0.1601], ["Si", 0.75, 0.5, 0.1601], ["Si", 0.125, 0.125, 0.1201], ["Si", 0.375, 0.375, 0.1201], ["Si", 0.125, 0.625, 0.1201], ["Si", 0.375, 0.875, 0.1201], ["Si", 0.625, 0.125, 0.1201], ["Si", 0.875, 0.375, 0.1201], ["Si", 0.625, 0.625, 0.1201], ["Si", 0.875, 0.875, 0.1201], ["Si", 0.9956, 0.0049, 0.0821], ["Si", 0.2519, 0.2466, 0.0806], ["Si", 0.9976, 0.501, 0.079], ["Si", 0.2512, 0.7479, 0.0794], ["Si", 0.5052, 0.9977, 0.0785], ["Si", 0.7476, 0.2503, 0.0778], ["Si", 0.4943, 0.5026, 0.0805], ["Si", 0.7549, 0.7467, 0.0787], ["Si", 0.1188, 0.366, 0.042], ["Si", 0.381, 0.1265, 0.0392], ["Si", 0.1224, 0.8819, 0.0446], ["Si", 0.366, 0.6161, 0.037], ["Si", 0.6157, 0.3805, 0.0399], ["Si", 0.8735, 0.1183, 0.0382], ["Si", 0.6317, 0.8711, 0.0377], ["Si", 0.8783, 0.6236, 0.0353], ["Si", 0.0171, 0.2266, 0.9993], ["Si", 0.2255, 0.0225, 0.0048], ["Si", 0.0024, 0.7732, 0.0005], ["Si", 0.2536, 0.4623, 0.9991], ["Si", 0.4783, 0.2753, 0.9976], ["Si", 0.7849, 0.9682, 0.9957], ["Si", 0.5112, 0.7299, 0.0013], ["Si", 0.7175, 0.5208, 0.9984], ["O", 0.0599, 0.4832, 0.6323], ["O", 0.968, 0.4933, 0.4464], ["O", 0.8083, 0.7876, 0.8536], ["O", 0.4813, 0.6847, 0.7528], ["Sr", 0.2136, 0.8631, 0.5778], ["Nb", 0.3397, 0.569, 0.7548], ["O", 0.4923, 0.9383, 0.7333], ["O", 0.3129, 0.6351, 0.9259], ["Sr", 0.2894, 0.9319, 0.6989], ["O", 0.0108, 0.7357, 0.7983], ["O", 0.1304, 0.1287, 0.4141], ["Sr", 0.1103, 0.5904, 0.499], ["O", 0.3447, 0.1031, 0.8099], ["Sr", 0.9549, 0.5077, 0.8294], ["O", 0.7893, 0.7994, 0.4399], ["O", 0.7734, 0.1908, 0.765], ["Sr", 0.762, 0.4931, 0.4708], ["Nb", 0.9578, 0.0636, 0.566], ["Nb", 0.3814, 0.3754, 0.4821], ["Sr", 0.2694, 0.6139, 0.6467], ["O", 0.2262, 0.3896, 0.5024], ["O", 0.1513, 0.4695, 0.8777], ["O", 0.5484, 0.2222, 0.9602], ["O", 0.1372, 0.1356, 0.9889], ["O", 0.3837, 0.6752, 0.5855], ["O", 0.2703, 0.4032, 0.7502], ["O", 0.6284, 0.6381, 0.5609], ["O", 0.7549, 0.4611, 0.9571], ["Sr", 0.7303, 0.6408, 0.9137], ["Nb", 0.8884, 0.2972, 0.7404], ["O", 0.0914, 0.078, 0.5971], ["O", 0.6388, 0.6204, 0.4159], ["O", 0.9785, 0.4655, 0.5455], ["O", 0.8921, 0.8642, 0.9823], ["O", 0.2916, 0.986, 0.5086], ["O", 0.7296, 0.332, 0.5257], ["O", 0.1035, 0.6663, 0.5745], ["Nb", 0.1627, 0.7822, 0.7819], ["O", 0.247, 0.8258, 0.6434], ["O", 0.7164, 0.052, 0.8661], ["O", 0.778, 0.9741, 0.5073], ["O", 0.624, 0.1243, 0.4124], ["O", 0.1387, 0.7508, 0.8946], ["O", 0.1627, 0.479, 0.9604], ["Nb", 0.8597, 0.3383, 0.5582], ["O", 0.3585, 0.3624, 0.983], ["Sr", 0.763, 0.2496, 0.9325], ["Nb", 0.6976, 0.6372, 0.6114], ["Nb", 0.7862, 0.1548, 0.8251], ["O", 0.995, 0.362, 0.777], ["O", 0.5305, 0.3047, 0.7034], ["O", 0.297, 0.2749, 0.4387], ["O", 0.8032, 0.4686, 0.5952], ["O", 0.4804, 0.4569, 0.4394], ["Sr", 0.6827, 0.3063, 0.6474], ["O", 0.8679, 0.2238, 0.6007], ["O", 0.6077, 0.5178, 0.8643], ["O", 0.9228, 0.0596, 0.8122], ["Sr", 0.646, 0.1451, 0.4879], ["Sr", 0.8843, 0.9301, 0.7498], ["O", 0.4762, 0.9736, 0.4451], ["O", 0.6281, 0.5361, 0.6474], ["O", 0.8204, 0.9656, 0.6825], ["O", 0.3713, 0.128, 0.8944], ["Nb", 0.6158, 0.426, 0.8184], ["O", 0.2322, 0.6929, 0.7324], ["O", 0.2865, 0.8086, 0.4361], ["Nb", 0.2709, 0.7982, 0.9343], ["Sr", 0.6402, 0.5438, 0.7212], ["Nb", 0.6716, 0.8816, 0.8507], ["Sr", 0.0076, 0.8971, 0.8589], ["O", 0.2593, 0.9576, 0.9627], ["O", 0.9249, 0.7291, 0.5049], ["O", 0.546, 0.7924, 0.8202], ["O", 0.3135, 0.1735, 0.7213], ["O", 0.7486, 0.4722, 0.7885], ["O", 0.2792, 0.3398, 0.6558], ["O", 0.4514, 0.5099, 0.5156], ["Sr", 0.512, 0.0077, 0.9391], ["O", 0.6494, 0.7943, 0.632], ["O", 0.9897, 0.9692, 0.4448], ["O", 0.6141, 0.2522, 0.8204], ["O", 0.5989, 0.8316, 0.8963], ["O", 0.1223, 0.9171, 0.7494], ["O", 0.4525, 0.244, 0.5035], ["Nb", 0.2956, 0.0336, 0.857], ["O", 0.0192, 0.9593, 0.5273], ["O", 0.2687, 0.634, 0.803], ["O", 0.4815, 0.4732, 0.7882], ["O", 0.14, 0.0898, 0.8673], ["Nb", 0.4582, 0.6646, 0.5389], ["O", 0.6201, 0.6352, 0.9837], ["Sr", 0.5215, 0.1416, 0.7618], ["O", 0.6337, 0.0843, 0.6374], ["Nb", 0.3602, 0.3323, 0.7026], ["O", 0.1347, 0.631, 0.4165], ["O", 0.1053, 0.7321, 0.9672], ["O", 0.9998, 0.1978, 0.7144], ["Nb", 0.8878, 0.8755, 0.483], ["O", 0.7568, 0.2915, 0.4426], ["O", 0.6733, 0.966, 0.7931], ["Nb", 0.5806, 0.8284, 0.7634], ["Sr", 0.151, 0.1603, 0.4895], ["O", 0.8402, 0.9684, 0.5942], ["O", 0.4004, 0.5211, 0.702], ["O", 0.8121, 0.3899, 0.7019], ["Nb", 0.1107, 0.5827, 0.9152], ["O", 0.7326, 0.0305, 0.9567], ["O", 0.8428, 0.2839, 0.8535], ["O", 0.718, 0.7657, 0.7401], ["O", 0.3038, 0.7257, 0.5105], ["Nb", 0.3742, 0.8702, 0.4818], ["Sr", 0.0726, 0.2565, 0.6469], ["Nb", 0.9825, 0.5701, 0.5943], ["O", 0.3457, 0.8788, 0.8914], ["Nb", 0.7323, 0.9525, 0.6383], ["O", 0.8684, 0.6855, 0.6168], ["Sr", 0.1608, 0.1889, 0.7739], ["Sr", 0.1859, 0.2598, 0.92], ["O", 0.5143, 0.8156, 0.5113], ["Sr", 0.4094, 0.6615, 0.8586], ["O", 0.9463, 0.5859, 0.9027], ["O", 0.9633, 0.209, 0.5313], ["O", 0.2182, 0.8786, 0.8239], ["O", 0.9755, 0.2649, 0.9557], ["O", 0.4373, 0.7997, 0.9661]]}, "definitions": "The barrier for holes is the channel's valence edge less the insulator's, and that for electrons is the insulator's conduction edge less the channel's. By our own rule, the glass's valence edge passes over one filled level for every 20 anions, which in oxides usually puts it 0.2 to 0.7 eV under the highest, and with nitrogen can put it further. Its conduction edge passes over up to as many empty levels that are spread over fewer than ten atoms.", "run_times": ["r²SCAN and HSE06 on the channel's crystal in our DFT code (8 atoms): 26 s on 16 vCPUs (Intel Xeon).", "melt, quench and vibrations of the glass with PET-MAD, 6 runs (99 atoms): 1,498 to 3,215 s each on 4 vCPUs (AMD EPYC).", "r²SCAN relaxation of the glass in our DFT code, 6 runs (99 atoms): 225 to 737 s each on 16 vCPUs (AMD EPYC, Intel Xeon).", "levels of the glass in our DFT code, once with HSE06 and twice with dielectric-dependent PBE0, 6 runs (99 atoms): 317 to 440 s each on 16 vCPUs (AMD EPYC, Intel Xeon).", "melt and quench of the insulator on the channel with PET-MAD, 10 runs (214 atoms): 796 to 1,332 s each on 16 vCPUs (AMD EPYC, Intel Xeon).", "r²SCAN relaxation of the stack in our DFT code, 10 runs (214 atoms): 146 to 898 s each on 16 vCPUs (AMD EPYC, Intel Xeon)."]}